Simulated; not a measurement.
{"formula": "Ca2SiS4", "space_group": "Pnma", "property": "point defect", "of": {"defect": "Cl on S's site", "site": ["S", "8d", 0.167, 0.5438, 0.2688]}, "method": {"name": "HSE06 supercell at one k-point, with the atoms held where r²SCAN left them after a search in PBEsol, and corrected for its size", "program": "VASP 6.6.1, with our DFT code for the band gap and the permittivities, and pydefect 0.10.1 for the correction"}, "notes": ["Only the nearest neighbours are listed, so longer bonds may be left out.", "The remaining notes are on the crystal's structure and ground state.", "The gap in r²SCAN is typically 20 to 30% too narrow, by our tests."], "caution": "Some of these results are doubtful; see the notes after them.", "values": {"host_band_gap_eV": 4.25, "stable_charges": [1, 0, -1], "transition_levels": [{"charges": "+1/0", "above_valence_band_eV": 2.81, "below_conduction_band_eV": 1.44}, {"charges": "0/-1", "above_valence_band_eV": 3.06, "below_conduction_band_eV": 1.19}]}, "structure": {"cell": {"a": 13.585, "b": 8.19, "c": 6.218}, "sites": [["Ca", "4a", 0, 0, 0], ["Ca", "4c", 0.227, 0.25, 0.4828], ["Si", "4c", 0.4067, 0.25, 0.9055], ["S", "4c", 0.0532, 0.25, 0.7223], ["S", "4c", 0.4074, 0.25, 0.2455], ["S", "8d", 0.167, 0.5438, 0.2688]], "relaxed_in": "r²SCAN", "starting_structure": "a calculated one from the Materials Project"}, "ground_state": {"method": "r²SCAN", "program": "our DFT code", "energy_above_hull_meV_per_atom": 0, "magnetic_order": "none"}, "notes_on_the_results": {"notes": ["Charges from +1 to −1 were calculated, in a supercell of 56 atoms whose images lie 10.3 Å apart. There, at one mean-value k-point, away from Γ, VASP relaxed 13 defect structures with PBEsol, and then, with r²SCAN, the best at each charge that the defect held. A relaxation stops, often at its first step in the second functional, once it is predicted to gain under 4 meV more in the first or 8 meV in the second, and that gain is counted. One that runs out of steps may have up to 50 meV left. The size correction (after Kumagai and Oba) uses a static permittivity of 7.5 to 8.0 by axis. Of three sites it is on the one that is lowest at a charge of +1, by 0.04 and 0.07 eV in PBEsol. Its other charges were started only there, and on another site its levels may differ.", "VASP then ran HSE06 on three of the defect's structures and on the perfect cell, with the atoms held. Those are the states that were stable in r²SCAN or might become so, and the hybrid hasn't tested any other charge. The valence-band top is the perfect cell's highest level, moved by r²SCAN's step from its k-point to the true top, and the gap of 4.3 eV is HSE06's by our DFT code.", "As the Fermi level rises through the gap, the defect's charge goes from +1 to 0, then −1. (+1/0) lies 2.81 eV above the valence-band top and 1.44 eV below the conduction-band bottom. (0/−1) lies 3.06 eV above the valence-band top and 1.19 eV below the conduction-band bottom.", "Counting from the valence-band top, the study from r²SCAN's energies, in the same gap, has (+1/0) at 2.68 eV; (0/−1) at 3.09 eV.", "At a charge of +1, it has 1 Si at 2.28 Å and 3 Ca at 2.99 to 3.04 Å, where S had 1 Si at 2.14 Å and 3 Ca at 2.84 to 2.87 Å. At a charge of 0, with one unpaired electron and 52% of the atoms' spin on one Si, it has 3 Ca at 2.73 to 2.79 Å, where S had 1 Si at 2.14 Å and 3 Ca at 2.84 to 2.87 Å (of which 1 Si is now 3.79 Å away), and lies 0.4 Å off the site, and one Si atom has moved 1.2 Å away from the defect's site. At a charge of −1, it has 3 Ca at 2.72 to 2.78 Å, where S had 1 Si at 2.14 Å and 3 Ca at 2.84 to 2.87 Å (of which 1 Si is now 4.09 Å away), and lies 0.5 Å off the site, and one Si atom has moved 1.5 Å away from the defect's site.", "HSE06 often makes so wide a gap too narrow, by a few tenths of an eV or, in the widest, by over 2 eV, so levels may lie further from one edge or both than is given, and one just inside the true gap may be missed.", "The remaining notes are on the crystal's structure and ground state.", "Learned potentials relaxed some other structures of this formula and put them higher, and DFT didn't calculate them, so one may still be lower."], "on_the_method": {"known_error": "Twenty donors' levels were 0.13 eV from measured ones on average, but the eight deeper than 0.1 eV were 0.3 off and the worst 1.2."}}, "run_times": {"this_property": ["Our DFT code, r²SCAN single point (28 atoms, 18 k-points): 15 s on 4 vCPUs (Intel Xeon 6975P-C).", "Our DFT code, HSE06 single point with band energies (28 atoms, 8 k-points, bands at 1 k-point): 2.2 min on 16 vCPUs (AMD EPYC).", "Our DFT code, r²SCAN single point with band energies (28 atoms, 32 k-points, bands at 4 k-points): 11 s on 16 vCPUs (AMD EPYC).", "Our DFT code, r²SCAN DFPT Γ-point phonons, permittivity and Born charges with their ground state (28 atoms, 18 k-points, further k-points of its own for the field's response): 91 s on 16 vCPUs (AMD EPYC).", "pydefect, finite-size charge corrections, 14 runs: 2 s each on 4 vCPUs, summing to 28 s.", "Its runs, timed or not, include those on the perfect crystal, and the semilocal search for the defect's structures."]}}